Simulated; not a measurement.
{"formula": "MgIn4SnS8", "space_group": "R3m", "property": "orbital make-up of the electronic states", "method": {"name": "r²SCAN, with Löwdin's projections of the states", "program": "our DFT code", "known_error": "In our tests on 61 crystals, our DFT code and VASP agreed within 0.05 eV on a centre and 1 point on a share nine times in ten, but another choice of orbitals often changes a share by 10 to 60% of itself, and typically moves a centre by 0.1 eV, or by 0.3 for an early metal's d and 0.7 for a metal's p."}, "notes": ["Our DFT code projects the states on free atoms' orbitals, made orthogonal by Löwdin's method, and our own script averages over energy, so counts and shares are approximate.", "A shell's centre is the mean energy of the middle 80% of its filled states, over all its element's atoms, and its marks are the means around their 10% and 90% points. Its count includes its share of the bonds, so a formally empty shell has one too.", "Energies are from the Fermi level, and states are counted down to −17 eV. A shell may have gaps between its marks, so its centre is a mean and needn't be a level. Weight in a distant band can pull a mark far out, and the centre too.", "Densities of states are of both spins, and are converged to about 5%, except beside narrow peaks and in dips. Those at the Fermi level are averaged over about 0.1 eV, so beside a steep edge they take in its tail.", "The rest of the states lies in shells that aren't named, such as most elements' outer s, or in no orbital, as between the atoms. Most metals' empty p shells aren't projected on, so their neighbours' counts and shares take in part of that weight.", "These states are calculated without spin–orbit coupling, which would split In 5p and Sn 5p."], "values": {"filled_shells": {"In 5s": {"electrons_per_atom": 0.9, "centre_eV": -7.51, "lower_mark_eV": -14.2, "upper_mark_eV": -4.9}, "In 5p": {"electrons_per_atom": 1.5, "centre_eV": null, "lower_mark_eV": null, "upper_mark_eV": -3.2}, "Sn 5s": {"electrons_per_atom": 1.9, "centre_eV": -5.33, "lower_mark_eV": -9.5, "upper_mark_eV": -0.2}, "Sn 5p": {"electrons_per_atom": 1.6, "centre_eV": null, "lower_mark_eV": null, "upper_mark_eV": -2.9}, "S 3p": {"electrons_per_atom": 4.8, "centre_eV": -3.81, "lower_mark_eV": -6.5, "upper_mark_eV": -2.2}}, "states_at_the_fermi_level_per_eV_per_atom": 0.2, "mean_states_per_eV_per_atom_in_ranges_from_the_fermi_level": {"−1.5 to 0 eV": 0.095, "−0.3 to 0 eV": 0.24, "0 to 0.3 eV": 0.089, "0 to 1.5 eV": 0.23}, "shares_at_the_fermi_level_percent": {"S 3p": 56, "Sn 5s": 29, "In 5s": 6, "In 5p": 3, "the rest": 6}, "states_at_the_fermi_level_per_eV_per_atom_of_its_element": {"In 5s": 0.043, "In 5p": 0.02, "Sn 5s": 0.78, "Sn 5p": 0.011, "S 3p": 0.19}}, "structure": {"cell": {"a": 7.795, "c": 18.938}, "sites": [["Mg", "3a", 0, 0, 0], ["In", "3a", 0, 0, 0.2395], ["In", "9b", 0.1702, 0.8298, 0.4535], ["Sn", "3a", 0, 0, 0.6249], ["S", "3a", 0, 0, 0.3769], ["S", "3a", 0, 0, 0.8658], ["S", "9b", 0.1626, 0.8374, 0.7131], ["S", "9b", 0.1742, 0.8258, 0.1968]], "relaxed_in": "r²SCAN", "starting_structure": "a calculated one from the Alexandria database"}, "ground_state": {"method": "r²SCAN", "program": "our DFT code", "energy_above_hull_meV_per_atom": 74, "magnetic_order": "none"}, "notes_on_the_results": {"notes": ["Part of In 5p lies far down, among the s bands, which pull its lower mark down to −14.2 eV, and can pull its centre too, which comes out at −7.41 eV, so neither is given as a value.", "Part of Sn 5p lies far down, among the s bands, which pull its lower mark down to −13.8 eV, and can pull its centre too, which comes out at −5.63 eV, so neither is given as a value.", "Within 1.5 eV of the Fermi level the density of states, per eV and atom and averaged over about 0.1 eV, is highest (0.47) at the upper end of that range. Within 1.5 eV of the Fermi level it is lowest (0.003) at the lower end of that range.", "The remaining notes are on the crystal's structure and ground state.", "The ground state's Fermi level lies about 1.6 eV above a gap of about 0.4 eV, with 2 electrons between them for every 14 atoms."]}, "run_times": {"this_property": ["Our DFT code, r²SCAN single point with density of states (14 atoms, 6×6×6 k-mesh, 11×11×11 k-mesh for the density of states): 43 s on 16 vCPUs (AMD EPYC)."]}}